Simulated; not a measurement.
{"formula": "Y3BiO3", "space_group": "C2/m", "property": "point defect", "of": {"defect": "Zr on Y's site", "site": ["Y", "4i", 0.1291, 0, 0.9038]}, "method": {"name": "r²SCAN supercell at one k-point, searched from several starting structures in PBEsol, corrected for its size, and set against HSE06's band edges", "program": "VASP 6.6.1, with our DFT code for the band edges and the permittivity, and pydefect 0.10.1 for the correction"}, "caution": "Some of these results are doubtful; see the notes after them.", "structure": {"cell": {"a": 13.114, "b": 3.897, "c": 11.737, "beta": 118.43}, "sites": [["Y", "4i", 0.1221, 0, 0.4403], ["Y", "4i", 0.1291, 0, 0.9038], ["Y", "4i", 0.3459, 0, 0.795], ["Bi", "4i", 0.3815, 0, 0.3197], ["O", "4i", 0.0623, 0, 0.1911], ["O", "4i", 0.3108, 0, 0.5922], ["O", "4i", 0.3374, 0, 0.9857]], "relaxed_in": "r²SCAN", "starting_structure": "a guess, made by putting other elements into another crystal's structure, and relaxing or resizing it with learned potentials"}, "values": {"host_band_gap_eV": 0.71, "stable_charges": [1, 0, -1, -3], "further_charges_may_be_stable": true, "transition_levels": [{"charges": "+1/0", "above_valence_band_eV": 0.12, "below_conduction_band_eV": 0.59}, {"charges": "0/-1", "above_valence_band_eV": 0.19, "below_conduction_band_eV": 0.52}, {"charges": "-1/-3", "above_valence_band_eV": 0.36, "below_conduction_band_eV": 0.35}], "formation_energy_with_fermi_level_at_valence_band_top_eV": {"+1": 0.77, "0": 0.9, "-1": 1.09, "-2": 1.46, "-3": 1.81}, "formation_energy_with_fermi_level_in_mid_gap_eV": 0.73, "growth_for_these_energies": {"favours_the_defect": "most", "chemical_potentials_from_elements_at_0_K_eV": {"Zr": -0.18, "Y": -1.23}, "in_equilibrium_with": ["the phases into which the crystal would decompose, in its place", "solid Y₂O₃ from the Materials Project", "solid ZrO (structure by analogy)", "solid Y₄Zr₃O₁₂ from the Materials Project"]}, "unpaired_electrons": {"+1": 0, "0": 1, "-1": 0, "-3": 0}, "capture_of_a_carrier": {"charge_before": -3, "captures": "hole", "zero_phonon_line_eV": 0.36, "relaxation_energy_eV": 0.21, "mean_phonon_energy_meV": 19, "huang_rhys_factor": null, "classical_barrier_to_nonradiative_capture_eV": 0.02, "emission_peak_if_radiative_eV": null, "emission_width_at_300_K_eV": null}}, "ground_state": {"method": "r²SCAN", "program": "our DFT code", "energy_above_hull_meV_per_atom": 36, "magnetic_order": "none"}, "notes_on_the_results": {"notes": ["Charges from +1 to −3 were calculated, in a supercell of 70 atoms whose images lie 11.7 Å apart. There, at one mean-value k-point, away from Γ, VASP relaxed 21 defect structures with PBEsol, and then, with r²SCAN, the best at each charge that the defect held. A relaxation stops, often at its first step in the second functional, once it is predicted to gain under 4 meV more in the first or 8 meV in the second, and that gain is counted. One that runs out of steps may have up to 50 meV left. The size correction (after Kumagai and Oba) uses a static permittivity of 21 to 29 by axis. Of three sites it is on the one that is lowest at a charge of +1, by 0.00 and 0.13 eV in PBEsol. Its other charges were started only there, and on another site its levels may differ.", "Aligned by the mean electrostatic potential, HSE06's valence-band top lies 0.10 eV below r²SCAN's, and its conduction-band bottom 0.16 eV above r²SCAN's, whose gap is 0.45 eV with the supercell's settings. These values leave out spin–orbit coupling, which hardly changes the ground state's gap. Unless it is said below, a deep level stays put while those edges move, so its depth changes by that edge's shift.", "The level (−1/−3) takes more than one electron at once, but there the charge −2 lies 0.01 eV higher, so near that a negative U isn't shown.", "At a charge of +1, it has 4 O at 2.06 to 2.29 Å, where Y had 4 O at 2.21 to 2.43 Å. At a charge of 0, with one unpaired electron and 58% of the atoms' spin on one Zr, it has 4 O at 2.09 to 2.29 Å, where Y had 4 O at 2.21 to 2.43 Å. At a charge of −1, it has 4 O at 2.05 to 2.40 Å, where Y had 4 O at 2.21 to 2.43 Å. At a charge of −3, it has 3 O at 2.05 to 2.28 Å, where Y had 4 O at 2.21 to 2.43 Å (of which 1 O is now 3.82 Å away), and lies 0.5 Å off the site, and one O atom has moved 1.0 Å away from the defect's site.", "These energies put the crystal 36 meV per atom above its competing phases of other formulas, so it is taken as level with them, which narrows the chemical potentials' range or fixes them.", "At a charge of −3 the defect can capture a hole from the valence-band top, which frees 0.36 eV. The atoms then move, by 7.5 amu^½ Å in mass-weighted distance, and give 0.21 eV to phonons, so the emission peaks at 0.14 eV. Of that relaxation, 0.08 eV is the correction for the cell's size, mostly for the ions' polarisation beyond it. The motion and its forces are only those within the cell. By the forces that set off that motion, the phonons' mean energy is 19 meV, and so the Huang–Rhys factor is 11. That makes the band 0.15 eV wide at half its height in the cold, and 0.25 eV at 300 K. The two states' parabolas cross 0.02 eV up, which is the classical barrier to capture without light. Any error in HSE06's gap passes into these energies. This capture is at the level (−2/−3), 0.36 eV above the valence-band top and 0.35 eV below the conduction-band bottom. That isn't among the levels above, since the state at a charge of −2 misses being stable by 0.01 eV where it comes nearest. In that state, with one unpaired electron and 61% of the atoms' spin on one Zr and one Y, it has 4 O at 2.07 to 2.61 Å, where Y had 4 O at 2.21 to 2.43 Å, and lies 0.3 Å off the site. Stiff modes rule the phonons' mean energy, and far softer ones the atoms' motion, so that Huang–Rhys factor can't be trusted. By these energies so much of what the capture frees goes to phonons that it would hardly give light, so its peak and width are only for information. In our tests in GaN, this method's emission peaks were 0.15 to 0.9 eV too low.", "Where Zr has a partly filled d or f shell, its levels are less sure, since r²SCAN misplaces such a shell. Not every starting structure settled in the search for a distortion that traps a hole at a charge of −1, so a lower state at a charge of 0 may have been missed.", "O₂ is taken as no richer than at 1000 K and 1 bar, and all else is at 0 K. With the Fermi level less than 0.11 eV below the conduction-band bottom its energy is below zero, so it would form until it had pushed the Fermi level back.", "The charge 0 is stable by only 0.04 eV, which is within this method's error, so it may not be stable at all. Only the nearest neighbours are listed, so longer bonds may be left out.", "The remaining notes are on the crystal's structure and ground state.", "In r²SCAN, a gap as narrow as this crystal's is often half the real one, or less."], "on_the_method": {"known_error": "Twenty donors' levels were 0.15 eV from measured ones on average, but the seven deeper than 0.1 eV were 0.4 off and the worst 1.4; formation energies were 0.5 eV off for Schottky and Frenkel pairs, nearly all in halides, and a like calculation of neutral oxygen vacancies was 0.8 eV off."}}, "run_times": {"this_property": ["Our DFT code, r²SCAN single point (14 atoms, 36 k-points): 9 s on 4 vCPUs (AMD EPYC).", "Our DFT code, HSE06 single point with band energies, 2 runs (14 atoms, 81 k-points): 3.1 min (bands at 3 k-points) and 4.1 min (bands at 1 k-point) on 16 vCPUs (AMD EPYC).", "Our DFT code, r²SCAN single point with band energies (14 atoms, 100 k-points, bands at 4 k-points): 19 s on 4 vCPUs (AMD EPYC).", "Our DFT code, r²SCAN DFPT Γ-point phonons, permittivity and Born charges with their ground state (14 atoms, 108 k-points, 192-point k-mesh for the density and further k-points of its own for the field's response): 4.4 min on 16 vCPUs (AMD EPYC).", "pydefect, finite-size charge corrections, 24 runs: 2 to 4 s each on 4 vCPUs, summing to 56 s.", "Its runs, timed or not, include those on the perfect crystal, and any on an element, but not those behind its hull of competing phases."]}}